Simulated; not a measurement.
{"fragment": "Ru(CO)3", "formula": "RuC3O3", "face": "CsCl-type RuSi(110)", "about": "Part of a network of reactions for the thermal atomic layer deposition of RuSi on itself. The slab was cut from the crystal at rev-vdW-DF2's lattice (a = 2.931 Å), and is 6.3 Å thick, with its lowest 50% of atoms held and Ru and Si outermost. In rev-vdW-DF2 it had the lowest surface energy of 8 endings of 5 low-index faces that aren't polar, each in its smallest cell, at chemical potentials midway between those of the film's equilibria with its two neighbouring solids. In rev-vdW-DF2's tests of this slab with Cl, CO and an adatom, a finer k-mesh than the energies' moved an energy of adsorption by up to 0.03 eV (1.5%), a wider cell (where the site was the same) by 0.02 eV (1.1%), and more held layers by 0.04 eV (2.2%), where the percentages are of those energies' mean size. The film is taken to be this form of the crystal, though it may grow in another, or be amorphous.", "method": "Plane-wave PAW DFT. rev-vdW-DF2 made the structures and vibrations, from starts that learned potentials proposed, and r²SCAN+rVV10, optB88-vdW and RPBE are single points on those structures. optB88-vdW is close kin to rev-vdW-DF2, so their agreement shows little, and RPBE has no dispersion, so it binds large fragments too weakly. A star marks what is adsorbed. Each fragment is alone in its cell on a clean face, where a film that grows is crowded and rough. Energies are electronic, with no zero-point energy unless they say so. The slab is Ru32Si32, with its lowest 32 atoms held, in a cell of 0.97 nm² by 22.5 Å, with a dipole correction. Its k-mesh is 2×2 shifted for structures and 3×3 for energies, which are extrapolated from a Gaussian smearing of 0.2 eV. Each energy had a search for lower electronic states. rev-vdW-DF2's also tested for a magnet, and the other methods have spin only where it found one. Free molecules and solids were relaxed in rev-vdW-DF2 too, in cells and meshes of their own, and each method has one cutoff for them and the slab. Atoms count as bonded within 1.22 times the sum of their covalent radii plus 0.1 Å, and hollows of different stacking aren't told apart. Wavenumbers are with the slab held still, so by the reduced mass the stretch of a bond to one of its atoms is too low, by up to about half where that atom is much the lighter.", "search": "The learned potential PET-MAD relaxed 112 starts, which were made by docking it at random sites. It then tried 96 changes to the lowest. Another learned potential relaxed 144 more starts. DFT relaxed 5 of the proposed structures.", "known_errors": ["Against 9 binding energies of H, O and small molecules on Ru, Rh and Ir, derived from measurements, the mean absolute error was 0.33 eV (29% of the mean size) in rev-vdW-DF2, 0.49 (43%) in r²SCAN+rVV10, 0.33 (29%) in optB88-vdW and 0.29 (25%) in RPBE. In rev-vdW-DF2, all of them were too strong. RPBE's error is mostly that of NH₃ and two alkanes, which it binds too weakly or not at all. In rev-vdW-DF2, 7 differences between them of over 0.2 eV (0.61 on average) were 25% off, and 100% had the right sign. So rev-vdW-DF2 missed our pass mark (0.2 eV and 25%, with differences under 50% off and 85% right in sign). Trends between faces are barely tested. No measured case had a halogen, a precursor or a large ligand, or was on Mo or a compound.", "In all 26 whole reactions that were checked against tabulated enthalpies (of metal halides, carbonyls and RuO₄), all four methods put the way from the gaseous precursor to the film too far uphill, by a mean 1.6 to 1.9 eV a molecule (47% to 57% of the mean size). Their spread doesn't show this error, and how it's shared among the steps is unknown.", "A random 75 early fragments were searched again, about three times as hard and from another seed. In rev-vdW-DF2 that found a state over 0.1 eV lower (3% of a mean formation energy) in 6 of them, by at most 0.8 eV. The larger ones among them had had about 50 to 65 starts on PET-MAD, where later ones have 112."], "first_starts_that_became_something_else_on_PET-MAD": {"Ru(CO)2* + CO*": 2}, "formation_energy_eV": {"reaction": "Ru(solid) + 3 CH4(g) + 3 H2O(g) → Ru(CO)3* + 9 H2(g)", "rev-vdW-DF2": 4.31, "r²SCAN+rVV10": 4.94, "optB88-vdW": 4.04, "RPBE": 5.28, "range": "1.24 eV, 27% of their mean size (0.90 eV without RPBE)", "signs": "agree"}, "in_rev-vdW-DF2": {"bonded": "Ru to 2 Ru and 2 Si; C to 1 Ru (×2)", "bonds_to_the_slab_Å": {"Ru1–Si(s)": [2.29, 2.56], "Ru1–Ru(s)": [2.83, 2.83], "C2–Ru(s)": [2.14], "C4–Ru(s)": [2.15]}, "own_bonds_Å": {"Ru1–C2": 2.04, "C2–O3": 1.17, "Ru1–C4": 2.03, "C4–O5": 1.17, "Ru1–C6": 1.91, "C6–O7": 1.15}, "bader_charge_e": -0.68, "bader_charges_e": {"Ru1": 0.11, "C2": 0.77, "O3": -1.08, "C4": 0.77, "O5": -1.08, "C6": 0.93, "O7": -1.1}, "work_function_eV": {"clean": 5.14, "with_it": 5.71}, "d_band_centre_of_the_bonded_atoms_when_clean_eV": -1.33, "largest_move_of_a_slab_atom_Å": 0.17, "wavenumbers_cm-1": "46 50 62 67 112 113 172 194 203 269 366 377 394 395 432 444 465 500 1821 1843 1996", "poses_and_their_eV_above_it_on_the_structures_mesh": [["Ru to 2 Ru and 2 Si; C to 1 Ru (×2)", 0.0], ["Ru to 2 Ru and 2 Si", 0.16], ["Ru to 2 Ru and 2 Si", 0.17]], "structure_Å": "Ru1 0.00 0.00 1.77; C2 1.81 -0.87 2.09; O3 2.55 -1.12 2.97; C4 -1.42 1.41 2.10; O5 -1.91 2.02 2.97; C6 -0.76 -1.09 3.15; O7 -1.24 -1.78 3.94; Si(s) 1.03 1.46 -0.05; Si(s) -0.80 -1.12 -0.06; Ru(s) 1.92 -1.02 -0.04; Ru(s) -1.60 1.47 -0.05"}, "run_times": ["a search for a fragment's poses with the learned potential PET-MAD (71 atoms): 853 s on 16 vCPUs (AMD EPYC).", "relaxations with a learned potential, and not DFT (71 atoms): 38 s on one shared H100.", "rev-vdW-DF2 relaxation of a slab, 6 runs (64 to 71 atoms): 22 to 241 s each on 16 vCPUs (AMD EPYC, Intel Xeon).", "rev-vdW-DF2 single point on a slab, with a search for lower electronic states, 3 runs (64 to 71 atoms): 13 to 225 s each on 16 vCPUs (AMD EPYC).", "r²SCAN+rVV10 single point on a slab, with a search for lower electronic states, 2 runs (64 to 71 atoms): 57 to 113 s each on 16 vCPUs (AMD EPYC).", "optB88-vdW single point on a slab, with a search for lower electronic states, 2 runs (64 to 71 atoms): 25 to 39 s each on 16 vCPUs (AMD EPYC).", "RPBE single point on a slab, with a search for lower electronic states, 2 runs (64 to 71 atoms): 15 to 30 s each on 16 vCPUs (AMD EPYC).", "rev-vdW-DF2 force constants of an adsorbate by finite differences in the DFT code, 2 runs (71 atoms): 248 to 309 s each on 16 vCPUs (AMD EPYC)."]}